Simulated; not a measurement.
{"formula": "Si", "space_group": "Fd-3m", "property": "point defect", "of": {"defect": "Pd on Si's site"}, "method": {"name": "HSE06 supercell at one k-point, with the atoms relaxed from where r²SCAN left them after a search in PBEsol, and corrected for its size, with r²SCAN's changes of energy in a larger supercell of 256 atoms", "program": "VASP 6.6.1, with our DFT code for the band gap and the permittivities, our DFT code for the step to the valence-band top, and pydefect 0.10.1 for the correction", "known_error": "Twelve levels of V to Ni in five semiconductors, none an oxide or halide, lay 0.2 eV too near the valence band on average and up to 0.75; those tests had no larger supercell, no relaxation in the hybrid and no 4d or 5d guest. This method failed a later check on impurities of many sorts, though it would have passed without the cases in Ge. It missed 11 of 52 measured levels, and we allowed at most a fifth. With each missed one put at a band edge, it was off by 17% of the gap on average, and a guess of mid-gap by 24%. That leaves out 54 more, which it hadn't settled or hadn't been run for. Of the 33 in hosts other than Ge it missed 2, and was off by 9%, against that guess's 24%. Any check of this hybrid's levels against measurement, here or in the notes, used r²SCAN's step from the supercell's highest filled level to the valence-band top. None was repeated with the hybrid's own step, which is used here. That step is calculated in our DFT code, and is taken to be the same in VASP. None of our checks against measurement used the larger supercell that is used here, or its k-point."}, "structure": {"origin_choice": 2, "cell": {"a": 5.444}, "sites": [["Si", "8a", 0.125, 0.125, 0.125]], "relaxed_in": "r²SCAN", "starting_structure": "a measured one from the Crystallography Open Database"}, "values": {"host_band_gap_eV": 1.15, "stable_charges": [0, -1], "further_charges_may_be_stable": true, "transition_levels": [{"charges": "0/-1", "above_valence_band_eV": 0.97, "below_conduction_band_eV": 0.18}]}, "measured": ["Measured on Si (Fd-3m): defect level above the valence band 0.34 eV (for Pd, acceptor).", "Measured on Si (Fd-3m): defect level above the valence band 0.34 eV (for Pd, acceptor, atomic configuration uncertain, Hall effect or DLTS).", "Measured on Si (Fd-3m): defect level above the valence band 0.34 eV (for Pd, acceptor, deep level).", "Measured on Si (Fd-3m): defect level below the conduction band 0.22 eV (single crystal, for Pd, acceptor).", "Measured on Si (Fd-3m): defect level below the conduction band 0.22 eV (single crystal, for Pd, acceptor, substitutional).", "Measured on Si (Fd-3m): defect level below the conduction band 0.23 eV (for Pd, acceptor, substitutional)."], "ground_state": {"method": "r²SCAN", "program": "our DFT code", "energy_above_hull_meV_per_atom": 0, "magnetic_order": "none"}, "notes_on_the_results": {"notes": ["Charges from 0 to −4 were calculated, in a supercell of 54 atoms whose images lie 11.5 Å apart. There, at one mean-value k-point, away from Γ, VASP relaxed 16 defect structures with PBEsol, and then, with r²SCAN, the best at each charge that the defect held. A relaxation stops, often at its first step in the second functional, once it is predicted to gain under 4 meV more in the first or 8 meV in the second, and that gain is counted. One that runs out of steps may have up to 50 meV left. The size correction (after Kumagai and Oba) uses a static permittivity of 11.7.", "VASP then relaxed the perfect cell and three of the defect's structures in HSE06, on the same lattice. The perfect cell's atoms hardly moved. The valence-band top is the perfect cell's highest level, moved by HSE06's own step from its k-point to the true top, and the gap of 1.1 eV is HSE06's by our DFT code. The step from the perfect cell's highest filled level to the valence-band top is 0.23 eV, by two HSE06 runs in our DFT code on r²SCAN's structures: the perfect supercell at its one k-point, and the crystal's own cell on a k-mesh. Having only one k-point shifts that level, usually downwards through the exact exchange, and counting the step from it cancels that error.", "With r²SCAN, VASP also relaxed the states that come within 1 eV of being stable in a larger supercell, of 256 atoms whose images lie 18.9 Å apart, and corrected them likewise. That changed their energies by +0.46 eV at 0, +0.42 eV at −1 and +0.24 eV at −2. That cell is body-centred cubic, and its one k-point, the zone's corner P, at (¼, ¼, ¼), keeps the whole symmetry of a tetrahedral site. The first cell's k-point doesn't, and so it splits degenerate levels, and can lower a defect's energy and distort it falsely. So a distortion that is described here may be partly or wholly false. HSE06 wasn't run in that cell, and its energies at those charges are given the same changes.", "Only one spin was run at each charge in the larger supercell. At a charge of 0, a state with more unpaired electrons may lie as low there or lower, and would then move any level beside that charge. In the larger supercell the last filled orbital at a charge of 0 is the defect's own, and lies in the gap, so a charge of +1 may well be stable too.", "As the Fermi level rises through the gap, the defect's charge goes from 0 to −1. (0/−1) lies 0.97 eV above the valence-band top and 0.18 eV below the conduction-band bottom. No positive state was found to be stable in the gap.", "At a charge of −1, with one unpaired electron and 41% of the atoms' spin on one Pd, it has 4 Si at 2.33 Å, where Si had 4 Si at 2.36 Å. At a charge of 0, it has 4 Si at 2.32 to 2.39 Å, where Si had 4 Si at 2.36 Å, and lies 0.3 Å off the site.", "The defect's own relaxation in HSE06 gained 0.00 eV at 0, 0.01 eV at −1 and 0.01 eV at −2.", "No figures are given for its capture of a hole at a charge of −1, since the atoms' relaxation between the two charges was calculated only in the first supercell, whose k-point can distort them falsely.", "Where Pd has a partly filled d or f shell, its levels are less sure, since its starting structures and spins come from semilocal functionals, and a hybrid too can misplace such a shell. No run was made at a positive charge, since the search stops where PBEsol shows no level of the defect's own for more holes, so such a state isn't ruled out.", "Each charge's spin was chosen at a k-point that splits degenerate levels, and in PBEsol unless another came close there, so a higher one may be the true one. At a charge of 0 the larger supercell changed the energy by far more than is usual, which may come from the first cell's k-point or from a change of structure, so the energies and levels there are less sure. Only the nearest neighbours are listed, so longer bonds may be left out.", "The remaining notes are on the crystal's structure and ground state.", "At its size, the gap in r²SCAN is typically 20 to 40% too narrow, by our tests, and can be under half the real one."]}, "run_times": {"this_property": ["Our DFT code, r²SCAN single point (2 atoms, 6×6×6 k-mesh): 5 s on 4 vCPUs (Intel Xeon).", "Our DFT code, HSE06 single point with band energies (2 atoms, 7×7×7 k-mesh, bands at 3 k-points): 4 s on 16 vCPUs (Intel Xeon).", "Our DFT code, r²SCAN single point with band energies (2 atoms, 432 k-points, bands at 4 k-points): 5 s on 4 vCPUs (Intel Xeon).", "Our DFT code, r²SCAN DFPT Γ-point phonons, permittivity and Born charges with their ground state (2 atoms, 7×7×7 k-mesh, 12×12×12 k-mesh for the density and further k-points of its own for the field's response): 14 s on 4 vCPUs (Intel Xeon).", "pydefect, finite-size charge corrections, 20 runs: 2 to 3 s each on 4 vCPUs, summing to 45 s.", "Our DFT code, HSE06 single point of the perfect supercell for the step to the valence-band top (54 atoms, 1 k-point): 16 s on 16 vCPUs (Intel Xeon).", "Our DFT code, HSE06 single point with band edges for the step to the valence-band top (2 atoms, 576 k-points): 12 s on 16 vCPUs (Intel Xeon).", "Its runs, timed or not, include those on the perfect crystal, and the semilocal search for the defect's structures."]}}